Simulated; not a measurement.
{"formula": "BPSe4", "space_group": "P222", "property": "spin–orbit splittings at the band edges", "method": {"name": "r²SCAN with spin–orbit coupling", "program": "dft", "known_error": "In our tests on 11 semiconductors with no atom heavier than tellurium, r²SCAN's split-off energies were typically 5% under the measured ones (in Carrier and Wei, arXiv:cond-mat/0403409), while its gaps are usually too narrow, and its spin splittings have had only one test against measurement (Sakano et al., arXiv:1205.3005)."}, "notes": ["The bands, and so the gap, were made self-consistent with spin–orbit coupling, with no atom moved.", "The remaining notes are on the crystal's structure and ground state.", "The gap in r²SCAN+rVV10 is typically 20 to 30% too narrow, by our tests."], "structure": {"cell": {"a": 5.69, "b": 5.697, "c": 8.928}, "sites": [["B", "1a", 0, 0, 0], ["B", "1f", 0.5, 0, 0.5], ["P", "1b", 0.5, 0, 0], ["P", "1h", 0.5, 0.5, 0.5], ["Se", "4u", 0.2293, 0.208, 0.8786], ["Se", "4u", 0.2939, 0.2319, 0.3766]], "relaxed_in": "r²SCAN+rVV10", "starting_structure": "a calculated one from the Open Quantum Materials Database"}, "values": {"r²SCAN_gap_without_the_coupling_eV": 1.59, "r²SCAN_gap_with_the_coupling_eV": 1.57, "valence_top_at": "Γ", "conduction_bottom_at": "Γ", "valence_spin_splitting_meV": 0, "valence_spin_splitting_coefficient_α_eV_Å": "under 0.05", "conduction_spin_splitting_meV": 0, "conduction_spin_splitting_coefficient_α_eV_Å": 0.09}, "ground_state": {"method": "r²SCAN+rVV10", "program": "dft", "energy_above_hull_meV_per_atom": 57, "magnetic_order": "none"}, "notes_on_the_results": {"notes": ["Without the coupling, neither edge is a threefold level that lies clear of the other bands, so no split-off energy is given.", "Spins at the valence edge: the band's two branches lie within 1 meV of each other. Near Γ they have no splitting that is linear in k, or one with a coefficient under 0.05 eV Å. The fit gives about 0.031, which is too small to be resolved here.", "Spins at the conduction edge: the band's two branches lie within 1 meV of each other. Near Γ they part by 2αk, with a linear coefficient α of 0.09 eV Å along [1 0 0], under 0.05 along [0 0 1], and next to nothing at right angles to both. The spins point towards the point or away from it, in a radial pattern. Their component along any one axis makes up at most 84% of their squared length, with each direction of k weighted by its splitting squared. Rashba's pattern makes up 0% of the spins' squared length, with the same weights."]}, "run_times": {"this_property": ["r²SCAN single point, 2 runs (12 atoms): 11 s (36 k-points) and 27 s (150 k-points) on 4 vCPUs (AMD EPYC).", "r²SCAN single point with band energies (12 atoms, 36 k-points, bands at 72 k-points): 12 s on 16 vCPUs (AMD EPYC).", "r²SCAN single point with band energies (12 atoms, 36 k-points, bands at 22 k-points): 16 s on 4 vCPUs (AMD EPYC).", "r²SCAN+SOC single point with band energies (12 atoms, 36 k-points, with a search for the band edges over many further k-points): 57 s on 16 vCPUs (Intel Xeon).", "Together these used 22 vCPU-minutes."]}}